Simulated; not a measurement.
{"formula": "SrCaSb", "space_group": "I4/mmm", "property": "dielectric response", "method": {"name": "r²SCAN perturbation theory for the field, and r²SCAN+rVV10 finite displacements for the vibrations, at 0 K", "program": "dft", "known_error": "In our tests against measurements, in r²SCAN, electronic permittivities of main-group and closed-shell compounds were typically 4% too high (65 crystals), and static ones under 20 were 4% off (85, mostly measured at room temperature)."}, "notes": ["In our tests on crystals that have gaps under 1.5 eV and no Pb or Bi, the electronic permittivity was up to 40% off.", "The indices and the reflectance, at normal incidence, hold well below the gap and above the vibrations, and the polarisability is by Clausius and Mossotti's relation. A single permittivity is a mean over directions, and the single index and the reflectance follow from the mean electronic permittivity. The principal indices are listed lowest first, and the birefringence is their spread.", "Tensors have x along a and y in the plane of a and b, and a Born tensor is that of the atom at its site's listed position, with a row for each direction of the field.", "The listed frequencies are harmonic, at Γ and transverse, with each degenerate set given once. Stability away from Γ wasn't calculated.", "The values leave out spin–orbit coupling."], "caution": "Some of these results are doubtful; see the notes after them.", "structure": {"cell": {"a": 4.866, "c": 17.274}, "sites": [["Sr", "4e", 0, 0, 0.1744], ["Ca", "4c", 0, 0.5, 0], ["Sb", "4e", 0, 0, 0.3692]], "relaxed_in": "r²SCAN+rVV10", "starting_structure": "a calculated one from the Alexandria database"}, "values": {"static_permittivity": 19.2, "electronic_permittivity": 11.9, "ionic_permittivity": 7.32, "refractive_index": 3.45, "principal_refractive_indices": [3.351, 3.503, 3.503], "birefringence": 0.152, "reflectance_below_the_gap": 0.303, "electronic_polarisability_Å3_per_formula_unit": 19.1, "static_permittivity_tensor": [[20.5, 0, 0], [0, 20.5, 0], [0, 0, 16.8]], "electronic_permittivity_tensor": [[12.3, 0, 0], [0, 12.3, 0], [0, 0, 11.2]], "born_charges_e": [{"site": "Sr", "mean": 2.24, "tensor": [[2.17, 0, 0], [0, 2.17, 0], [0, 0, 2.38]]}, {"site": "Ca", "mean": 1.22, "tensor": [[2.37, 0, 0], [0, 0.27, 0], [0, 0, 1.01]]}, {"site": "Sb", "mean": -3.46, "tensor": [[-3.49, 0, 0], [0, -3.49, 0], [0, 0, -3.39]]}], "infrared_active_frequencies_cm-1": [92, 124, 127, 182, 218], "permittivity_that_each_adds": [2.89, 1.8, 2.36, 0.06, 0.2], "other_optical_frequencies_cm-1": [67, 105, 110, 122, 125], "highest_polar_longitudinal_frequency_cm-1": 221}, "ground_state": {"method": "r²SCAN+rVV10", "program": "dft", "energy_above_hull_meV_per_atom": 0, "magnetic_order": "none"}, "notes_on_the_results": {"notes": ["The least direct gap is only 0.37 eV in r²SCAN+rVV10, whose gaps are usually too narrow, so the electronic permittivity and the figures that grow with it may be too large. In our tests r²SCAN's ε∞ was 7% above measurement in GaAs, but 29% in Cu₂O, whose band edge has d states.", "Of the 7.32 that the ions add to the mean permittivity, 2.89 comes from the vibration at 92 cm⁻¹ (kinetic energy 64% Sr and 27% Sb), 2.36 from that at 127 cm⁻¹ (76% Ca and 24% Sb) and 1.80 from that at 124 cm⁻¹ (50% Sr and 47% Sb). The polar vibrations' mean frequency, weighted by what each adds and taken over inverse squares, is 109 cm⁻¹.", "The lowest optical vibration's kinetic energy is 65% Sb and 35% Sr, and the highest one's 99% Ca.", "The structure's symmetry forbids piezoelectricity.", "The remaining notes are on the crystal's structure and ground state.", "In r²SCAN+rVV10, a gap as narrow as this crystal's is often half the real one, or less."]}, "run_times": {"this_property": ["r²SCAN+rVV10 finite-difference Γ-point phonons with their ground state (6 atoms, 243 k-points): 36 s on 16 vCPUs (AMD EPYC).", "r²SCAN DFPT permittivity and Born charges with their ground state (6 atoms, 243 k-points, 576-point k-mesh for the density and further k-points of its own for the field's response): 36 s on 16 vCPUs (AMD EPYC).", "Together these used 19 vCPU-minutes."]}}